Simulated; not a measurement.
{"formula": "RbAsF6", "space_group": "R-3", "property": "band gap", "method": {"name": "HSE06, without phonons or spin–orbit coupling, but for the values that name the coupling", "program": "dft"}, "values": {"band_gap_eV": 8.25, "gap_type": "direct", "valence_top_at": "Γ", "conduction_bottom_at": "Γ", "least_direct_gap_eV": 8.25, "band_gap_with_spin_orbit_eV": 8.25}, "structure": {"cell": {"a": 7.459, "c": 7.481}, "sites": [["Rb", "3a", 0, 0, 0], ["As", "3b", 0, 0, 0.5], ["F", "18f", 0.0612, 0.2126, 0.6357]], "relaxed_in": "r²SCAN", "starting_structure": "a calculated one from the Materials Project"}, "ground_state": {"method": "r²SCAN", "program": "dft", "energy_above_hull_meV_per_atom": 0, "band_gap_eV": 6.65, "magnetic_order": "none"}, "notes_on_the_results": {"notes": ["Spin–orbit coupling doesn't change the gap in r²SCAN on this structure, and so is taken not to change HSE06's."], "on_the_method": {"known_error": "In our tests on 19 halides to which it gave over 6 eV, HSE06 was 2 eV narrower than the measured gap on average."}}, "run_times": {"this_property": ["HSE06 single point with band energies (8 atoms, 54 k-points, bands at 2 k-points): 10 s on 16 vCPUs (AMD EPYC).", "r²SCAN+SOC single point with band energies (8 atoms, 81 k-points, with a search for the band edges over many further k-points): 7 s on 16 vCPUs (AMD EPYC).", "Together these used 4.5 vCPU-minutes.", "Of these, the runs added for a study of the band edges with spin–orbit coupling (methods run: r²SCAN+SOC) used 1.9 vCPU-minutes.", "A calculation may also rest on runs that weren't added for it."]}}